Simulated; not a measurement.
{"formula": "Zr2Co2Si", "space_group": "Cmmm", "property": "magnetic ordering temperature, exchange couplings and magnons", "method": {"name": "r²SCAN linear response, with a classical Monte Carlo", "program": "The DFT code and UppASD 6.0.2"}, "notes": ["The spins are turned slightly, with all the electrons free to relax, and the energy is mapped on E = −Σ J e·e over pairs of unit vectors, so a positive J favours parallel spins.", "The Curie–Weiss temperature is much rougher than an ordering temperature, and can have the wrong sign where couplings compete.", "A coupling's neighbours are the number of such pairs that an atom of its first site has, on average.", "The remaining notes are on the crystal's structure and ground state.", "r²SCAN puts the magnetic metals Cr, Fe and Co too low in energy beside many of their compounds, so one that has been made can seem unstable, most of all where that element is among its competing phases.", "r²SCAN can give a metal moments that are too large, or that the real one lacks, and can choose the wrong order."], "caution": "Some of these results are doubtful; see the notes after them.", "values": {"neel_temperature_K": 448, "mean_field_temperature_K": 609, "curie_weiss_temperature_K": 158, "model_keeps_the_order": true, "magnon_bandwidth_meV": 838, "fastest_magnon_speed_km_per_s": 160, "slowest_magnon_speed_km_per_s": 78, "mean_spins_with_what_they_induce_μB": {"Co": 0.56}, "chief_couplings": [{"pair": "Co–Co", "distance_Å": 2.61, "neighbours": 2, "spins": "opposed", "J_meV": -14.2}, {"pair": "Co–Co", "distance_Å": 3.21, "neighbours": 2, "spins": "parallel", "J_meV": 31.7}, {"pair": "Co–Co", "distance_Å": 4.01, "neighbours": 2, "spins": "parallel", "J_meV": -3.9}, {"pair": "Co–Co", "distance_Å": 4.13, "neighbours": 4, "spins": "opposed", "J_meV": -5.8}, {"pair": "Co–Co", "distance_Å": 4.55, "neighbours": 1, "spins": "parallel", "J_meV": 21.7}, {"pair": "Co–Co", "distance_Å": 6.42, "neighbours": 2, "spins": "parallel", "J_meV": 6.2}]}, "structure": {"cell": {"a": 4.01, "b": 12.432, "c": 3.21}, "sites": [["Zr", "4i", 0, 0.1367, 0], ["Co", "4j", 0, 0.3169, 0.5], ["Si", "2c", 0.5, 0, 0.5]], "relaxed_in": "r²SCAN", "starting_structure": "a guess, made by putting other elements into a structure that a learned potential had relaxed, and scaling its cell"}, "ground_state": {"method": "r²SCAN", "program": "dft", "energy_above_hull_meV_per_atom": 231, "magnetic_order": "antiferromagnetic"}, "notes_on_the_results": {"notes": ["In this calculation it is a metal. The moment on Zr (0.16 μB) counts as induced, and not as a spin. Induced moments are by Hirshfeld's partitioning.", "All of one atom's couplings add up to: Co +157 meV. In such a sum each counts as positive where it favours this order. The model fades them out between 12 and 24 Å, and each sum is of the faded ones, though the chief couplings are given whole. In the model, parallel spins lie 58 meV per spin above this order, with the structure held.", "In the model this order is stable against every small turn, so no spiral, canting or other order lies lower.", "Moments this small change their size as they turn, which the model leaves out, so the temperatures may be wrong by a factor of two or more.", "The magnons are from linear spin-wave theory without anisotropy. The higher magnons would be broadened by the electrons' spin flips. The model holds these small moments at a fixed size, so its magnons may be far off.", "The response is on a k-mesh of 576 points, with a smearing of 0.1 eV.", "A metal's distant couplings converge slowly. In our test on 142 metals of up to 16 atoms, by the force theorem, a k-mesh 1.5 times as fine, with the couplings faded out by 36 Å, changed the mean-field temperature by a median 1%. It changed those stiffnesses and magnon speeds that we would give as values by a median 3%, and one in ten by over 14%, and it reversed the order's stability against small turns in 9 of the metals.", "The remaining notes are on the crystal's structure and ground state.", "Another structure of this formula, one from Alexandria in space group C2/c, lies 126 meV per atom below the crystal."]}, "run_times": {"this_property": ["r²SCAN single point (10 atoms, 112 k-points, spin-polarised, light settings): 12 s on 4 vCPUs (AMD EPYC).", "r²SCAN single point with exchange couplings (10 atoms, 576 k-points, spin-polarised): 12 min on 16 vCPUs (Intel Xeon).", "UppASD, classical Heisenberg Monte Carlo temperature scan with the model's ground state and spin waves (4 spins and 2,888 couplings per cell, supercells of some thousands of spins): 4.9 min on 4 vCPUs (AMD EPYC).", "Together these used 3.5 vCPU-hours."]}}